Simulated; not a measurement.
{"formula": "SrCuSi3", "space_group": "I4mm", "property": "plasma frequency and Fermi velocity", "method": {"name": "r²SCAN", "program": "The DFT code and BoltzTraP2 26.3.1", "known_error": "In our tests on 28 metals, its plasma frequencies missed the measured ones by 13% in the median and were mostly too high, most of all in the magnets Fe and FeSn, at 1.7 and 2.6 times the measured."}, "notes": ["BoltzTraP2 interpolated the bands from 1391 irreducible k-points. The sums over the Fermi surface are at 300 K, without spin–orbit coupling. The plasma frequency is Drude's, unscreened. All electrons are taken to have one mean free path λ, which isn't calculated. Correlations that make electrons heavier are left out."], "structure": {"cell": {"a": 4.266, "c": 9.842}, "sites": [["Sr", "2a", 0, 0, 0], ["Cu", "2a", 0, 0, 0.3648], ["Si", "2a", 0, 0, 0.6132], ["Si", "4b", 0, 0.5, 0.2487]], "relaxed_in": "r²SCAN", "starting_structure": "a calculated one from the Open Quantum Materials Database"}, "values": {"plasma_frequency_eV": 5.34, "rms_fermi_velocity_1e5_m_per_s": 10.3, "resistivity_times_mean_free_path_1e-16_ohm_m2": 19.6, "lowest_plasma_frequency_eV": 2.27, "highest_plasma_frequency_eV": 6.34, "resistivity_times_mean_free_path_along_best_axis_1e-16_ohm_m2": 14.4, "resistivity_times_mean_free_path_along_worst_axis_1e-16_ohm_m2": 69.6}, "ground_state": {"method": "r²SCAN", "program": "dft", "energy_above_hull_meV_per_atom": 70, "magnetic_order": "none"}, "notes_on_the_results": {"notes": ["The plasma frequency is 6.34 eV in the ab plane and 2.27 along c, with a root mean square of 5.34. On their own k-mesh, these sums have 0.18 states per eV and atom at the Fermi level.", "The resistivity times λ is 14.4 × 10⁻¹⁶ Ω m² in the ab plane and 69.6 along c, with a harmonic mean of 19.6."]}, "run_times": {"this_property": ["r²SCAN single point with band energies, 5 runs (5 atoms, 512 k-points): from 9 s (bands at 89 k-points) to 32 s (bands at 320 k-points) on 4 vCPUs (Intel Xeon), summing to 94 s.", "r²SCAN single point with band energies, 2 runs (5 atoms, 512 k-points): 7 s (bands at 556 k-points) and 12 s (bands at 1,391 k-points) on 16 vCPUs (AMD EPYC).", "BoltzTraP2, band interpolation and Boltzmann transport, 4 runs (5 atoms): from 11 s (4 bands, 89 irreducible k-points) to 18 s (5 bands, 1,391 irreducible k-points) on 4 vCPUs (AMD EPYC), summing to 58 s.", "Together these used 15 vCPU-minutes."]}}